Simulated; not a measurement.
{"formula": "KGd2CuSe4", "space_group": "Cmcm", "property": "magnetic ground state among collinear orders", "method": {"name": "r²SCAN+rVV10", "program": "dft", "known_error": "On compounds whose moments are Gd's in our tests, it told rightly whether a magnet has a net moment or is an antiferromagnet in 74 of 88, and gave a net moment to 14 of the 68 antiferromagnets. Its competing phases and elements may have used one too. Put on one zero, their energies agreed within 0.13 meV per atom in nine of ten, but about one magnetic run in fifty ended in another state."}, "notes": ["The moments are spins alone, and a site's is that within a sphere whose radius is about 0.4 of its atom's shortest bond."], "caution": "Some of these results are doubtful; see the notes after them.", "values": {"magnetic_order": "antiferromagnetic", "kind_of_order_is_decided_in_this_method": true, "net_moment_μB_per_formula_unit": 0.0, "site_moments_μB": {"Gd": [6.98, -6.98]}, "list_of_orders": [{"order": "the ground state's order (spins opposed in none of the Gd–Gd pairs at 4.11 Å, all at 4.19 Å, all at 4.24 Å, all at 5.32 Å and all at 5.87 Å)", "energy_meV_per_magnetic_atom": -4.1}, {"order": "spins opposed in none of the Gd–Gd pairs at 4.11 Å, all at 4.19 Å, all at 4.24 Å, none at 5.32 Å and all at 5.87 Å", "energy_meV_per_magnetic_atom": -3.9}, {"order": "spins opposed in all of the Gd–Gd pairs at 4.11 Å, none at 4.19 Å, half at 4.24 Å, all at 5.32 Å and all at 5.87 Å", "energy_meV_per_magnetic_atom": -3.2}, {"order": "spins opposed in all of the Gd–Gd pairs at 4.11 Å, none at 4.19 Å, half at 4.24 Å, none at 5.32 Å and all at 5.87 Å", "energy_meV_per_magnetic_atom": -3.0}, {"order": "parallel spins", "energy_meV_per_magnetic_atom": 0}]}, "structure": {"cell": {"a": 4.115, "b": 13.994, "c": 14.285}, "sites": [["K", "4c", 0, 0.1108, 0.25], ["Gd", "8f", 0, 0.3652, 0.0639], ["Cu", "4c", 0, 0.8402, 0.25], ["Se", "4a", 0, 0, 0], ["Se", "4c", 0, 0.4357, 0.25], ["Se", "8f", 0, 0.2664, 0.6143]], "relaxed_in": "r²SCAN+rVV10", "starting_structure": "a calculated one from the Materials Project"}, "ground_state": {"method": "r²SCAN+rVV10", "program": "dft", "energy_above_hull_meV_per_atom": 0}, "notes_on_the_results": {"notes": ["By their coarse meshes of k-points, the list's energies can be several meV off.", "Spins are parallel out to 4.11 Å, and opposed in all of the Gd–Gd pairs at 4.19 Å and in all at 4.24 Å. The spins form alternating (001) layers, 1.8 to 5.3 Å apart. The pairs that Se bridges at over 140° are Gd–Se–Gd at 5.87 Å (180°), all opposed.", "This is the lowest state found from 13 collinear starts. The list's distances and energies, per Gd, are from rougher runs with fewer k-points, on the structure relaxed from parallel spins. With the full k-points, and relaxed only where that promised a gain, this state lies 4.0 meV per Gd below parallel spins. Relaxing this order promised next to no gain, so its structure is the one to which the parallel start relaxed. The list leaves out further states, from −2.4 up.", "At its size, the gap in r²SCAN+rVV10 is typically 20 to 40% too narrow, by our tests, and can be under half the real one."]}}